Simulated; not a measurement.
{"formula": "La12Rh2Ir5", "space_group": "C2/m", "property": "Bader charges", "method": {"name": "r²SCAN, with Bader's analysis of the density", "program": "our DFT code", "known_error": "In our tests on over 100 crystals, our DFT code's and VASP's mean charges of an element differed by 0.01 e in the median, and by about 0.3 e at most, in perchlorates, where our DFT code's match a calculation with all the electrons."}, "notes": ["Sites are numbered by element in the order of the structure's list, and are given only where an element's atoms differ by 0.05 e or more.", "A Bader charge is not an oxidation state: in a salt it's usually smaller, and in an alloy it also counts how the atoms share the space.", "Our own script averages the atoms' charges, and gives any maximum of the density on a bond between two like atoms of a non-metal or metalloid to those atoms.", "Electrons between the atoms, as in an electride, count as an atom's unless the density has a maximum there.", "The values leave out spin–orbit coupling."], "values": {"mean_charges_e": {"La": 1.17, "Rh": -1.66, "Ir": -2.15}, "charges_of_unlike_sites_e": {"La1": 1.26, "La2": 1.17, "La3": 1.1, "La4": 1.21, "Ir1": -2.31, "Ir2": -2.06, "Ir3": -2.17}, "mean_basin_volumes_Å3": {"La": 27.7, "Rh": 30.7, "Ir": 37.5}}, "structure": {"cell": {"a": 15.443, "b": 7.838, "c": 10.077, "beta": 107.48}, "sites": [["La", "4i", 0.0751, 0, 0.8256], ["La", "4i", 0.4771, 0, 0.1782], ["La", "8j", 0.1337, 0.2476, 0.5183], ["La", "8j", 0.1862, 0.2577, 0.1428], ["Rh", "4g", 0, 0.2101, 0], ["Ir", "2c", 0, 0, 0.5], ["Ir", "4i", 0.2795, 0, 0.0511], ["Ir", "4i", 0.3002, 0, 0.6262]], "relaxed_in": "r²SCAN", "starting_structure": "a calculated one from the Alexandria database"}, "ground_state": {"method": "r²SCAN", "program": "our DFT code", "energy_above_hull_meV_per_atom": 67, "magnetic_order": "none"}, "run_times": {"this_property": ["Our DFT code, r²SCAN single point with Bader charges (19 atoms, 192 k-points): 71 s on 16 vCPUs (Intel Xeon)."]}}